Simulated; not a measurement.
{"material": "amorphous SiO₂/largely crystalline HfO₂ with an oxide layer of 50% Be and 50% Zr", "family": "dipole layers between amorphous silica and largely crystalline hafnia", "design": {"dopant": "Zr", "codopant": "Be", "share": 50}, "added_cations_1e14_per_cm2": {"Be": 3.63, "Zr": 3.63}, "method": "Learned potentials made this structure. NEP89 quenched the two films, and PET-MAD relaxed them, and then, with every mass set to 25 u, melted the middle of the stack at 5000 K, held it at 3200 K for 4.5 ps, cooled it to 1400 K in 9 ps and then to 100 K, and relaxed it. r²SCAN at 500 eV (PAW, Γ point, dipole correction) then relaxed it for up to 12 steps, towards 0.12 eV/Å. Atoms tagged 0 stayed where the potentials put them, and those tagged 2 moved as one body. The undoped stacks' and crystalline oxides' values were calculated beforehand in the DFT code, with the same PAW files. A threshold shift is the vacuum step of a blank, which is the same stack with a layer of HfO₂, less this stack's.", "check_against_measurements": "This method missed its check: for six elements, differences between mean shifts were 0.32 V off, where 0.25 was allowed and predicting no change gives 0.44. That supports a large change's direction, and not its size. The other quantities are unchecked. No measured shift was compared for Be. No measured shift was compared for Zr.", "limits": "There is no silicon channel, gate metal or fixed charge, and the layer was put at the interface by hand. The potentials have no explicit long-range electrostatics. PET-MAD's energies favour large dipoles more than r²SCAN's do, so it probably exaggerates differences between layers. The slab's free faces can set its gap. The melt's height is fixed by an assumed volume for each oxide, which the added thickness mostly repeats.", "note": "This is one small glass. Its step scatters from glass to glass by 0.6 to 1.2 V, depending on the layer, so only the mean of many is a prediction. A state's shares are as the DFT code divides it among the atoms, and another division would give other shares.", "zero_of_the_shifts": "The blank only adds HfO₂ to HfO₂, which should shift nothing, yet its vacuum step lies 0.26 ± 0.05 V from that of the stack with no layer, for an unknown cause. So the zero of these shifts is unsure by about that much, and those from the blank were mostly more negative than the measured ones.", "threshold_shift_of_all_cells_V": {"mean": 0.034, "standard_error": 0.067, "cells": 128, "mean_from_the_stack_with_no_layer": 0.299}, "r2SCAN": {"vacuum_step_hafnia_less_silica_eV": -2.151, "slab_gap_eV": 3.663, "highest_filled_state_shares": {"O": 0.94, "Si": 0.04, "Hf": 0.0, "Be": 0.02, "Zr": 0.0}, "lowest_empty_state_shares": {"O": 0.4, "Si": 0.0, "Hf": 0.23, "Be": 0.0, "Zr": 0.37}, "threshold_shift_V": 0.755, "largest_force_left_eV_per_angstrom": 0.089, "dopants": {"Be": {"effective_coordination_number": 2.83, "oxygen_bond_angstrom": 1.539, "share_of_its_oxygens_on_Si": 0.75, "share_of_its_oxygens_on_Hf": 0.25}, "Zr": {"effective_coordination_number": 5.77, "oxygen_bond_angstrom": 2.106, "share_of_its_oxygens_on_Si": 0.29, "share_of_its_oxygens_on_Hf": 0.76}}, "Si_O_Si_bridges": 38, "oxygens_on_one_Si": 20, "O_O_bonds": 0}, "structure_from_the_learned_potentials": {"cell_angstrom": [10.5, 10.5, 29.0], "elements": "O O Si O Si O O O O O Si Si O O O O O O O Si O O Si O O O O O Si O O O O Si O Si O Si O O Si O O O Si O O O Si O Si Si Si Si Si O O O O O O O O O Si Si Si Si O Si O Si O O O Hf O O O O O O O Hf Hf O O O O O Hf Hf O O O O O O Hf Hf O O Hf O Hf O O Hf Hf O Hf Hf O O Hf O Hf O O Hf O O O O O O Hf O Hf O O Hf O O O Hf O Hf Hf O O Hf Hf O O Be O O O O O Zr O Be O Zr O Be O O Be Zr Zr O", "tags": "11101100100001111100010011001010101110101001101101000000001100000111111121221212111222211121221111211111122112211222122221212222112211121122211211111111111111111111", "positions_angstrom": [[3.812, 3.0, 15.626], [10.486, 4.052, 9.94], [1.371, 0.729, 9.565], [2.556, 7.418, 8.95], [1.063, 4.507, 11.13], [9.502, 10.348, 12.493], [2.048, 0.667, 8.123], [3.734, 3.728, 6.19], [1.369, 9.656, 10.03], [0.396, 8.59, 7.906], [4.088, 7.032, 8.6], [5.14, 9.681, 7.071], [4.251, 5.845, 7.512], [1.476, 4.52, 14.724], [4.291, 8.337, 12.34], [0.112, 2.177, 12.979], [0.169, 7.374, 10.191], [0.248, 5.605, 12.079], [7.866, 5.01, 7.801], [4.957, 4.532, 6.874], [5.914, 10.472, 8.272], [8.163, 10.482, 9.646], [1.022, 4.642, 8.763], [4.654, 8.32, 7.81], [8.728, 2.053, 11.092], [6.22, 8.774, 10.331], [7.579, 8.41, 8.101], [7.849, 2.363, 8.54], [9.274, 1.45, 12.486], [9.134, 9.117, 6.029], [2.037, 3.674, 12.085], [1.551, 3.405, 7.852], [6.802, 4.417, 10.109], [1.189, 8.236, 9.254], [9.494, 7.486, 12.619], [0.406, 7.312, 11.78], [8.042, 5.213, 12.993], [7.139, 3.821, 8.62], [4.265, 3.615, 10.575], [9.204, 5.132, 5.658], [4.574, 1.918, 14.656], [6.347, 9.361, 5.995], [3.873, 10.435, 6.398], [2.017, 5.172, 9.957], [6.574, 5.839, 13.164], [7.524, 7.031, 5.914], [5.459, 5.245, 12.188], [2.211, 1.67, 10.521], [2.306, 0.413, 6.54], [6.54, 9.87, 12.617], [7.704, 5.474, 6.252], [7.001, 9.549, 9.096], [0.225, 5.644, 6.045], [2.143, 3.384, 6.31], [7.676, 8.526, 6.476], [5.615, 3.677, 8.091], [6.231, 4.824, 5.846], [2.024, 1.841, 5.806], [4.814, 6.294, 9.884], [10.347, 1.257, 9.23], [0.423, 7.21, 5.589], [0.58, 5.734, 7.639], [1.295, 9.807, 5.874], [1.266, 4.502, 5.481], [0.193, 8.676, 6.314], [5.273, 4.844, 10.609], [7.643, 2.441, 14.872], [8.798, 1.474, 9.584], [7.533, 1.292, 16.044], [2.204, 5.923, 15.302], [6.763, 7.447, 12.673], [5.762, 8.628, 11.903], [9.265, 6.972, 21.685], [5.989, 0.406, 17.869], [7.515, 9.725, 23.458], [5.768, 8.436, 23.078], [9.269, 2.976, 17.752], [2.269, 4.452, 21.495], [6.034, 8.348, 17.435], [4.019, 2.042, 23.517], [0.555, 8.385, 19.595], [8.569, 3.68, 15.291], [2.769, 6.907, 14.227], [9.271, 3.193, 23.083], [0.516, 0.608, 21.984], [5.773, 4.444, 21.498], [0.521, 2.042, 23.512], [4.141, 8.394, 19.468], [4.962, 0.426, 15.138], [7.55, 0.379, 19.845], [9.266, 8.437, 23.077], [9.312, 9.527, 19.385], [4.012, 9.726, 23.453], [7.516, 7.284, 23.505], [4.11, 0.415, 19.859], [7.471, 8.323, 19.618], [2.25, 5.934, 18.486], [9.265, 5.545, 17.711], [7.517, 5.853, 21.978], [9.267, 4.24, 19.406], [7.497, 5.625, 19.72], [7.858, 9.061, 15.118], [5.824, 9.57, 19.391], [0.522, 0.334, 19.792], [2.16, 4.188, 19.4], [4.014, 7.286, 23.504], [4.017, 4.482, 23.45], [5.768, 4.244, 19.308], [8.225, 9.054, 13.218], [0.512, 9.728, 23.449], [4.015, 5.855, 21.978], [3.921, 6.889, 18.139], [6.159, 3.277, 17.483], [7.521, 2.04, 23.519], [4.017, 0.608, 21.99], [0.518, 4.483, 23.446], [5.232, 4.454, 16.027], [5.771, 9.695, 21.5], [2.268, 6.975, 21.68], [5.771, 3.19, 23.085], [2.27, 1.722, 21.696], [0.296, 5.626, 19.826], [5.766, 6.969, 21.688], [9.23, 8.103, 17.823], [2.264, 9.698, 21.495], [9.269, 4.447, 21.495], [2.27, 3.194, 23.081], [5.77, 1.719, 21.703], [0.497, 6.955, 18.15], [6.02, 2.844, 14.607], [9.268, 1.723, 21.699], [7.518, 0.605, 21.992], [4.228, 5.606, 19.811], [3.892, 3.059, 19.148], [2.41, 0.88, 18.12], [2.266, 8.438, 23.074], [1.281, 3.729, 17.611], [7.586, 1.723, 18.153], [0.516, 5.857, 21.973], [7.521, 4.481, 23.453], [9.261, 9.698, 21.498], [7.565, 6.976, 18.15], [10.346, 4.15, 16.21], [0.517, 7.287, 23.5], [3.538, 5.656, 16.292], [9.253, 5.904, 12.624], [9.298, 0.457, 17.94], [5.742, 5.745, 17.726], [2.289, 8.257, 17.707], [0.473, 2.973, 19.76], [8.076, 1.688, 13.548], [0.505, 1.708, 18.065], [0.827, 6.243, 16.187], [3.063, 2.827, 11.027], [6.08, 5.661, 14.706], [2.293, 9.58, 19.294], [3.496, 1.791, 13.467], [3.018, 7.752, 12.961], [0.593, 2.236, 15.754], [7.489, 3.088, 19.667], [3.613, 1.541, 18.902], [1.713, 2.628, 14.015], [6.397, 9.982, 16.073], [1.697, 8.002, 12.247]]}, "structure_after_r2SCAN": {"cell_angstrom": [10.5, 10.5, 29.0], "elements": "O O Si O Si O O O O O Si Si O O O O O O O Si O O Si O O O O O Si O O O O Si O Si O Si O O Si O O O Si O O O Si O Si Si Si Si Si O O O O O O O O O Si Si Si Si O Si O Si O O O Hf O O O O O O O Hf Hf O O O O O Hf Hf O O O O O O Hf Hf O O Hf O Hf O O Hf Hf O Hf Hf O O Hf O Hf O O Hf O O O O O O Hf O Hf O O Hf O O O Hf O Hf Hf O O Hf Hf O O Be O O O O O Zr O Be O Zr O Be O O Be Zr Zr O", "tags": "11101100100001111100010011001010101110101001101101000000001100000111111121221212111222211121221111211111122112211222122221212222112211121122211211111111111111111111", "positions_angstrom": [[4.029, 3.333, 15.881], [10.465, 4.083, 9.938], [1.368, 0.732, 9.563], [2.556, 7.418, 8.95], [1.025, 4.571, 11.121], [9.432, 10.469, 12.628], [2.048, 0.667, 8.123], [3.734, 3.728, 6.19], [1.378, 9.658, 10.036], [0.396, 8.59, 7.906], [4.088, 7.032, 8.6], [5.14, 9.681, 7.071], [4.251, 5.845, 7.512], [1.644, 4.846, 14.78], [4.224, 8.507, 12.199], [0.161, 2.238, 13.108], [0.172, 7.393, 10.208], [0.203, 5.657, 12.084], [7.866, 5.01, 7.801], [4.957, 4.532, 6.874], [5.914, 10.472, 8.272], [8.147, 10.498, 9.676], [1.022, 4.642, 8.763], [4.654, 8.32, 7.81], [8.802, 2.088, 11.102], [6.231, 8.799, 10.324], [7.579, 8.41, 8.101], [7.849, 2.363, 8.54], [9.299, 1.581, 12.553], [9.134, 9.117, 6.029], [2.0, 3.748, 12.082], [1.551, 3.405, 7.852], [6.786, 4.418, 10.113], [1.189, 8.236, 9.254], [9.429, 7.549, 12.598], [0.362, 7.368, 11.803], [7.977, 5.269, 12.907], [7.139, 3.821, 8.62], [4.243, 3.637, 10.583], [9.204, 5.132, 5.658], [4.712, 2.296, 14.826], [6.347, 9.361, 5.995], [3.873, 10.435, 6.398], [2.008, 5.195, 9.954], [6.537, 5.944, 13.115], [7.524, 7.031, 5.914], [5.408, 5.289, 12.198], [2.177, 1.695, 10.533], [2.306, 0.413, 6.54], [6.516, 9.963, 12.621], [7.704, 5.474, 6.252], [7.001, 9.549, 9.096], [0.225, 5.644, 6.045], [2.143, 3.384, 6.31], [7.676, 8.526, 6.476], [5.615, 3.677, 8.091], [6.231, 4.824, 5.846], [2.024, 1.841, 5.806], [4.818, 6.306, 9.885], [10.343, 1.245, 9.212], [0.423, 7.21, 5.589], [0.58, 5.734, 7.639], [1.295, 9.807, 5.874], [1.266, 4.502, 5.481], [0.193, 8.676, 6.314], [5.26, 4.859, 10.611], [7.807, 2.807, 14.902], [8.802, 1.48, 9.596], [7.753, 1.677, 16.103], [2.404, 6.242, 15.36], [6.702, 7.54, 12.632], [5.732, 8.738, 11.871], [9.512, 7.485, 21.747], [6.226, 0.848, 17.947], [7.763, 10.238, 23.521], [6.015, 8.949, 23.141], [9.48, 3.44, 17.824], [2.517, 4.965, 21.558], [6.205, 8.78, 17.552], [4.267, 2.555, 23.58], [0.807, 8.874, 19.642], [8.776, 4.034, 15.305], [2.991, 7.194, 14.27], [9.519, 3.706, 23.146], [0.764, 1.121, 22.047], [6.021, 4.957, 21.561], [0.768, 2.555, 23.574], [4.356, 8.88, 19.547], [5.126, 0.792, 15.249], [7.788, 0.87, 19.917], [9.513, 8.95, 23.14], [9.553, 10.005, 19.451], [4.26, 10.239, 23.515], [7.764, 7.797, 23.568], [4.357, 0.92, 19.921], [7.708, 8.81, 19.682], [2.496, 6.431, 18.597], [9.481, 5.999, 17.751], [7.764, 6.366, 22.041], [9.499, 4.715, 19.475], [7.74, 6.122, 19.788], [7.887, 9.273, 15.15], [6.048, 10.041, 19.472], [0.757, 0.822, 19.858], [2.364, 4.664, 19.457], [4.262, 7.799, 23.567], [4.264, 4.994, 23.513], [6.01, 4.725, 19.388], [8.174, 9.126, 13.242], [0.76, 10.24, 23.512], [4.263, 6.368, 22.041], [4.175, 7.373, 18.206], [6.404, 3.705, 17.595], [7.769, 2.553, 23.582], [4.265, 1.121, 22.053], [0.766, 4.996, 23.509], [5.399, 4.824, 16.142], [6.018, 10.208, 21.563], [2.515, 7.487, 21.743], [6.019, 3.703, 23.148], [2.517, 2.235, 21.759], [0.518, 6.122, 19.881], [6.014, 7.481, 21.751], [9.466, 8.564, 17.907], [2.512, 10.211, 21.557], [9.517, 4.96, 21.558], [2.518, 3.707, 23.143], [6.018, 2.232, 21.766], [0.755, 7.432, 18.198], [6.168, 3.205, 14.722], [9.515, 2.236, 21.762], [7.766, 1.118, 22.054], [4.512, 6.123, 19.881], [4.113, 3.558, 19.227], [2.646, 1.375, 18.194], [2.514, 8.951, 23.137], [1.468, 4.219, 17.673], [7.809, 2.189, 18.224], [0.764, 6.37, 22.036], [7.769, 4.994, 23.516], [9.509, 10.21, 21.561], [7.793, 7.452, 18.22], [10.51, 4.597, 16.291], [0.765, 7.8, 23.563], [3.713, 6.022, 16.388], [9.186, 5.97, 12.562], [9.529, 0.914, 18.004], [5.973, 6.184, 17.773], [2.533, 8.738, 17.758], [0.697, 3.459, 19.83], [8.105, 2.015, 13.56], [0.727, 2.175, 18.101], [1.052, 6.637, 16.246], [3.026, 2.867, 11.004], [6.136, 5.924, 14.69], [2.531, 10.069, 19.349], [3.589, 2.175, 13.67], [3.021, 7.941, 12.936], [0.757, 2.615, 15.897], [7.736, 3.572, 19.755], [3.857, 2.037, 18.954], [1.746, 2.9, 14.073], [6.593, 10.392, 16.152], [1.619, 8.05, 12.353]]}, "run_times": ["melt and quench of 2 cells with the learned potential PET-MAD, 64 runs (164 atoms): 2,131 to 5,766 s each on 4 vCPUs (AMD EPYC, Intel Xeon).", "r²SCAN relaxation, 128 runs (164 atoms): 101 to 643 s each on 16 vCPUs (AMD EPYC, Intel Xeon).", "HSE06 single point, 4 runs (164 atoms): 531 to 794 s each on 16 vCPUs (AMD EPYC, Intel Xeon)."]}